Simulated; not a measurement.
{"formula": "ZnInGaO4", "space_group": "Cmcm", "property": "point defect", "of": {"defect": "Al on Zn's site"}, "method": {"name": "r²SCAN supercell at one k-point, searched from several starting structures in PBEsol, relaxed in VASP, given its energies by single points in our DFT code, corrected for its size, and set against HSE06's band edges", "program": "VASP 6.6.1 for the supercells' structures, with our DFT code for their energies, our DFT code for the band edges and the permittivity, and pydefect 0.10.1 for the correction", "known_error": "Twenty donors' levels were 0.15 eV from measured ones on average, but the seven deeper than 0.1 eV were 0.4 off and the worst 1.4; formation energies were 0.5 eV off for Schottky and Frenkel pairs, nearly all in halides, and a like calculation of neutral oxygen vacancies was 0.8 eV off. All those tests but the oxygen vacancies' had VASP's energies for the supercells, and not our DFT code's. The cells weren't relaxed again in our DFT code, which would usually change the energies only slightly."}, "notes": ["Charges from +1 to −1 were calculated, in a supercell of 84 atoms whose images lie 9.8 Å apart. There, at one mean-value k-point, away from Γ, VASP relaxed eight defect structures with PBEsol, and then, with r²SCAN, the best at each charge that the defect held. A relaxation stops, often at its first step in the second functional, once it is predicted to gain under 4 meV more in the first or 8 meV in the second, and that gain is counted. One that runs out of steps may have up to 50 meV left. The size correction (after Kumagai and Oba) uses a static permittivity of 9 to 23 by axis.", "The remaining notes are on the crystal's structure and ground state.", "The gap of an oxide of Zn, Cd, In or tetravalent Sn in r²SCAN is often half the real one."], "caution": "Some of these results are doubtful; see the notes after them.", "structure": {"cell": {"a": 5.797, "b": 8.96, "c": 6.419}, "sites": [["Zn", "4c", 0, 0.3383, 0.25], ["In", "4a", 0, 0, 0], ["Ga", "4c", 0, 0.6536, 0.25], ["O", "8f", 0, 0.2367, 0.5119], ["O", "8g", 0.2389, 0.5086, 0.25]], "relaxed_in": "r²SCAN", "starting_structure": "a calculated one from the Alexandria database"}, "values": {"host_band_gap_eV": 2.74, "stable_charges": [1, 0], "further_charges_may_be_stable": true, "transition_levels": [{"charges": "+1/0", "above_valence_band_eV": 2.72, "below_conduction_band_eV": 0.02, "kind": "shallow donor"}], "formation_energy_with_fermi_level_at_valence_band_top_eV": {"+1": -2.06, "0": 0.66}, "formation_energy_with_fermi_level_in_mid_gap_eV": -0.69, "growth_for_these_energies": {"favours_the_defect": "most", "chemical_potentials_from_elements_at_0_K_eV": {"Al": -3.9, "Zn": -0.21}, "in_equilibrium_with": ["the phases into which the crystal would decompose, in its place", "solid In₂O₃ from the Materials Project", "solid ZnGa₂O₄ from the Materials Project", "solid InO from Alexandria", "solid ZnAl₂O₄ from the Materials Project"]}}, "ground_state": {"method": "r²SCAN", "program": "our DFT code", "energy_above_hull_meV_per_atom": 62, "magnetic_order": "none"}, "notes_on_the_results": {"notes": ["Aligned by the mean electrostatic potential, HSE06's valence-band top lies 0.87 eV below r²SCAN's, and its conduction-band bottom 0.28 eV above r²SCAN's, whose gap is 1.59 eV with the supercell's settings. Unless it is said below, a deep level stays put while those edges move, so its depth changes by that edge's shift.", "The formation energies and levels are from single points in our DFT code with r²SCAN, at the same k-point, on the structures that VASP relaxed: the perfect cell's and the defect's at a charge of +1. The elements' energies are our DFT code's too, as the chemical potentials are. The structures, the spins, the orbitals that decide which states count and the band masses are VASP's. So are r²SCAN's own gap and band edges above.", "The level (+1/0) is shallow: no deeper state of its electron was found by a search that began in PBEsol, and a hydrogen-like model with a calculated band mass of 0.22 free-electron masses binds it by roughly 0.021 eV.", "At a charge of +1, it has 4 O at 1.77 to 1.84 Å, where Zn had 4 O at 1.91 to 2.06 Å.", "These energies put the crystal 62 meV per atom above its competing phases of other formulas, so it is taken as level with them, which narrows the chemical potentials' range or fixes them.", "At a charge of −1 the extra electrons spread widely from each of the search's usual starting structures that settled in PBEsol, whose conduction band lies too low. So four distorted starting structures were relaxed again at a k-point where that band lies 0.96 eV higher. None gave a settled structure with those electrons localised in the gap. A DX centre isn't ruled out.", "O₂ is taken as no richer than at 1000 K and 1 bar, and all else is at 0 K. With the Fermi level less than 2.06 eV above the valence-band top its energy is below zero, so it would form until it had pushed the Fermi level back. No growth is in equilibrium with so unstable a crystal. Its own atoms' chemical potentials are on average 0.06 eV higher than those that are used, and one element's may be several times that, which would shift the formation energies, but not the levels.", "Only the nearest neighbours are listed, so longer bonds may be left out. HSE06 often makes so wide a gap too narrow, by a few tenths of an eV or, in the widest, by over 2 eV, so levels may lie further from one edge or both than is given, and one just inside the true gap may be missed. The edges' error also passes into the formation energies of charged states, and of those with a shallow or localised carrier.", "The remaining notes are on the crystal's structure and ground state.", "Another structure of this formula, one from the Materials Project in space group R3m, lies 40 meV per atom below the crystal."]}, "run_times": {"this_property": ["Our DFT code, r²SCAN single point, 3 runs: from 9 s (14 atoms, 60 k-points) to 34 s (84 atoms, 1 k-point, charged cell) on 4 vCPUs, summing to 76 s.", "Our DFT code, HSE06 single point (14 atoms, 64 k-points): 37 s on 16 vCPUs (AMD EPYC).", "Our DFT code, r²SCAN single point with band energies (14 atoms, 180 k-points, bands at 4 k-points): 11 s on 4 vCPUs (AMD EPYC).", "Our DFT code, r²SCAN DFPT Γ-point phonons, permittivity and Born charges with their ground state (14 atoms, 96 k-points, further k-points of its own for the field's response): 45 s on 16 vCPUs (AMD EPYC).", "pydefect, finite-size charge corrections, 7 runs: 2 to 4 s each on 4 vCPUs (AMD EPYC), summing to 22 s.", "Its runs, timed or not, include those on the perfect crystal, and any on an element, but not those behind its hull of competing phases."]}}